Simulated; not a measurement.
{"formula": "Ca2Mg3Au9", "space_group": "C222", "property": "Mössbauer parameters", "of": {"nucleus": "197Au"}, "method": {"name": "r²SCAN", "program": "dft", "known_error": "Those of linear gold(I) were 11 to 38% too small, and those of square-planar gold(III) up to 1.9 mm/s off, most of all where the measured one is near zero."}, "notes": ["Spin–orbit coupling is left out, which can move the gradients at and beside Au. In our tests it moved some heavy elements' by next to nothing, and Bi's in Bi₂Se₃ by over half.", "Where the asymmetry is near 1, the signs and Vzz's axis say little.", "The line was fitted to shifts from −1.47 to +2.45 mm/s, so one outside that range may be further off."], "caution": "Some of these results are doubtful; see the notes after them.", "values": {"sites": {"Au1": {"isomer_shift_mm_per_s": null, "quadrupole_splitting_mm_per_s": -0.52, "Vzz_1e21_V_per_m2": -4.84, "asymmetry": 0.2, "Vzz_axis": "along b"}, "Au2": {"isomer_shift_mm_per_s": null, "quadrupole_splitting_mm_per_s": 1.35, "Vzz_1e21_V_per_m2": 12.7, "asymmetry": 0.07, "Vzz_axis": "along c (towards a neighbouring Ca)"}, "Au3": {"isomer_shift_mm_per_s": null, "quadrupole_splitting_mm_per_s": -1.97, "Vzz_1e21_V_per_m2": -16.8, "asymmetry": 0.82, "Vzz_axis": "towards a neighbouring Au"}, "Au4": {"isomer_shift_mm_per_s": null, "quadrupole_splitting_mm_per_s": 1.61, "Vzz_1e21_V_per_m2": 14.7, "asymmetry": 0.47, "Vzz_axis": "along b (towards a neighbouring Ca)"}}}, "structure": {"cell": {"a": 5.486, "b": 9.955, "c": 9.975}, "sites": [["Ca", "4k", 0.25, 0.25, 0.746], ["Mg", "2a", 0, 0, 0], ["Mg", "2b", 0, 0.5, 0], ["Mg", "2c", 0.5, 0, 0.5], ["Au", "2d", 0, 0, 0.5], ["Au", "4k", 0.25, 0.25, 0.0457], ["Au", "4k", 0.25, 0.25, 0.4455], ["Au", "8l", 0.2484, 0.45, 0.2444]], "relaxed_in": "r²SCAN", "starting_structure": "a calculated one, made by putting other elements into a structure from the Materials Project or the Crystallography Open Database and relaxing it with the learned potential PET-OMat"}, "ground_state": {"method": "r²SCAN", "program": "dft", "energy_above_hull_meV_per_atom": 0, "magnetic_order": "none"}, "notes_on_the_results": {"notes": ["The parameters are for atoms at rest. Velocities are for the γ ray of 77.3 keV. The splitting has the sign of eQVzz, for the ground level's tabulated quadrupole moment Q of +547 mb (Stone, IAEA, INDC(NDS)-0833, 2021). A site's number counts its element's sites in the structure's order.", "At Au1 the isomer shift comes out as +1.03 mm/s.", "At Au2 the isomer shift comes out as +3.97 mm/s.", "At Au2, a coarser mesh of k-points changes the quadrupole splitting by 0.11 mm/s.", "At Au3 the isomer shift comes out as +3.22 mm/s.", "At Au4 the isomer shift comes out as +3.71 mm/s.", "By Löwdin's projections in the DFT code, Au2's d orbitals hold 9.78 electrons, and dxy + dx²−y² − (dxz + dyz)/2 − dz² is 0.00, with z along the axis of Vzz; Au3's d orbitals hold 9.77 electrons, and dxy + dx²−y² − (dxz + dyz)/2 − dz² is +0.01, with z along the axis of Vzz; Au4's d orbitals hold 9.78 electrons, and dxy + dx²−y² − (dxz + dyz)/2 − dz² is 0.00, with z along the axis of Vzz. These counts move charge from anions to cations, so they compare only between sites with like neighbours, and to about 0.03 electron. A positive imbalance makes Vzz more positive, but uneven p orbitals, which aren't counted, often outweigh it.", "The isomer shift is against a source in Pt, from the density at the nucleus by a straight line that is fitted to the measured shifts of 12 sites. It misses those by nearly a fifth of their range, so the shift isn't given as a value."]}, "run_times": {"this_property": ["r²SCAN single point with electric field gradients (14 atoms, 800 k-points): 2.1 min on 4 vCPUs (Intel Xeon).", "r²SCAN single point with electric field gradients on a coarser k-mesh as a check (14 atoms, 320 k-points): 27 s on 4 vCPUs (AMD EPYC).", "r²SCAN single point (14 atoms, 320 k-points): 38 s on 16 vCPUs (AMD EPYC).", "Together these used 20 vCPU-minutes."]}}